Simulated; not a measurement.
{"material": "amorphous SiO₂/largely crystalline HfO₂ with an oxide layer of 75% Ge and 25% Ti", "family": "dipole layers between amorphous silica and largely crystalline hafnia", "design": {"dopant": "Ge", "codopant": "Ti", "share": 25}, "added_cations_1e14_per_cm2": {"Ge": 5.44, "Ti": 1.81}, "method": "Learned potentials made this structure. NEP89 quenched the two films, and PET-MAD relaxed them, and then, with every mass set to 25 u, melted the middle of the stack at 5000 K, held it at 3200 K for 4.5 ps, cooled it to 1400 K in 9 ps and then to 100 K, and relaxed it. r²SCAN at 500 eV (PAW, Γ point, dipole correction) then relaxed it for up to 12 steps, towards 0.12 eV/Å. Atoms tagged 0 stayed where the potentials put them, and those tagged 2 moved as one body. The undoped stacks' and crystalline oxides' values were calculated beforehand in the DFT code, with the same PAW files. A threshold shift is the vacuum step of a blank, which is the same stack with a layer of HfO₂, less this stack's.", "check_against_measurements": "This method missed its check: for six elements, differences between mean shifts were 0.32 V off, where 0.25 was allowed and predicting no change gives 0.44. That supports a large change's direction, and not its size. The other quantities are unchecked. No measured shift was compared for Ge. Measured with Ti alone, in other stacks: about +0.25 V for 1 nm of its oxide (Maeng et al., Applied Physics Letters 96, 082905, 2010).", "limits": "There is no silicon channel, gate metal or fixed charge, and the layer was put at the interface by hand. The potentials have no explicit long-range electrostatics. PET-MAD's energies favour large dipoles more than r²SCAN's do, so it probably exaggerates differences between layers. The slab's free faces can set its gap. The melt's height is fixed by an assumed volume for each oxide, which the added thickness mostly repeats.", "note": "This is one small glass. Its step scatters from glass to glass by 0.6 to 1.2 V, depending on the layer, so only the mean of many is a prediction. A state's shares are as the DFT code divides it among the atoms, and another division would give other shares.", "zero_of_the_shifts": "The blank only adds HfO₂ to HfO₂, which should shift nothing, yet its vacuum step lies 0.26 ± 0.05 V from that of the stack with no layer, for an unknown cause. So the zero of these shifts is unsure by about that much, and those from the blank were mostly more negative than the measured ones. This layer's mean shift is negative from the blank and positive from the stack with no layer, so the calculation doesn't show which way it moves a threshold.", "threshold_shift_of_all_cells_V": {"mean": -0.03, "standard_error": 0.064, "cells": 124, "mean_from_the_stack_with_no_layer": 0.237}, "r2SCAN": {"vacuum_step_hafnia_less_silica_eV": -1.257, "slab_gap_eV": 3.306, "highest_filled_state_shares": {"Si": 0.0, "O": 0.94, "Hf": 0.05, "Ge": 0.0, "Ti": 0.0}, "lowest_empty_state_shares": {"Si": 0.0, "O": 0.21, "Hf": 0.04, "Ge": 0.01, "Ti": 0.74}, "threshold_shift_V": -0.825, "largest_force_left_eV_per_angstrom": 0.107, "dopants": {"Ge": {"effective_coordination_number": 4.07, "oxygen_bond_angstrom": 1.771, "share_of_its_oxygens_on_Si": 0.26, "share_of_its_oxygens_on_Hf": 0.65}, "Ti": {"effective_coordination_number": 3.8, "oxygen_bond_angstrom": 1.835, "share_of_its_oxygens_on_Si": 0.14, "share_of_its_oxygens_on_Hf": 0.57}}, "Si_O_Si_bridges": 44, "oxygens_on_one_Si": 8, "O_O_bonds": 0}, "structure_from_the_learned_potentials": {"cell_angstrom": [10.5, 10.5, 29.0], "elements": "Si Si Si O O Si O Si O O O O O Si O Si O Si O O O Si O O Si O O O O O Si Si Si O Si Si O Si O O O O Si O Si O O O O O Si Si O O O Si Si O O O Si O O Si O O O O O O O O Hf O O O Hf O O O O O O O O O O O Hf Hf O O O O Hf O Hf Hf Hf Hf Hf O O O O Hf O Hf O Hf Hf O O O O Hf O O Hf O Hf Hf Hf O O Hf Hf O Hf Hf O O O O Hf O O O O O O O O O Ge O Ge O Ge Ti O O Ti O O O O O Ge O Ge Ge O O O O O O", "tags": "100000100111101010100010000011111100110000011010001111111110111101101000122212212212222111111221112121211212122211211122211221112212212111221221111111111111111111111111", "positions_angstrom": [[2.041, 10.252, 14.621], [4.351, 6.326, 8.795], [2.448, 8.462, 7.946], [2.838, 4.144, 6.106], [7.627, 9.33, 5.248], [5.653, 1.527, 7.695], [5.111, 0.788, 9.014], [7.677, 0.293, 5.942], [6.146, 0.677, 6.376], [0.813, 5.943, 15.115], [9.877, 7.679, 13.242], [4.181, 6.286, 10.428], [3.555, 7.788, 12.518], [7.079, 5.138, 6.048], [7.826, 8.573, 11.931], [1.261, 4.443, 6.356], [2.153, 3.772, 10.201], [0.442, 7.311, 6.296], [3.995, 9.704, 10.846], [1.574, 8.473, 6.562], [0.241, 3.421, 5.554], [9.214, 2.897, 5.871], [8.876, 5.842, 12.001], [8.537, 1.519, 5.212], [8.112, 7.9, 5.878], [5.745, 7.101, 8.636], [7.882, 7.853, 7.499], [10.353, 6.924, 7.747], [9.938, 4.254, 10.09], [9.432, 1.659, 12.382], [0.313, 7.354, 9.297], [8.334, 1.832, 11.21], [9.056, 7.5, 11.853], [1.157, 6.132, 9.93], [7.291, 6.694, 8.488], [4.309, 4.074, 6.784], [5.571, 9.537, 12.859], [7.113, 9.903, 12.569], [3.362, 9.729, 8.294], [4.557, 2.524, 7.097], [8.149, 4.062, 5.487], [8.451, 0.153, 7.36], [8.473, 1.536, 8.229], [9.731, 7.824, 10.402], [3.756, 0.132, 9.568], [7.405, 5.312, 7.64], [1.366, 8.553, 9.15], [3.285, 7.091, 7.86], [7.002, 2.208, 8.298], [9.685, 7.836, 5.444], [4.037, 9.33, 12.41], [8.571, 4.836, 10.746], [7.826, 6.029, 9.872], [1.397, 8.864, 15.083], [7.827, 3.427, 11.155], [0.295, 1.909, 13.207], [2.562, 2.47, 11.06], [8.952, 1.377, 9.769], [1.367, 2.324, 12.11], [4.376, 4.826, 8.219], [4.271, 6.419, 12.047], [5.78, 6.532, 12.738], [3.941, 2.588, 11.911], [0.935, 4.581, 9.556], [0.984, 4.418, 7.975], [2.676, 1.253, 9.997], [3.07, 10.183, 13.355], [9.368, 2.627, 7.469], [7.197, 0.726, 11.608], [7.318, 6.586, 5.314], [1.026, 5.926, 5.718], [5.529, 4.662, 5.859], [1.178, 9.848, 19.709], [3.798, 6.406, 21.966], [6.286, 1.16, 23.725], [3.798, 9.905, 21.968], [6.903, 3.169, 19.463], [6.328, 6.406, 21.768], [1.081, 6.402, 21.789], [8.935, 2.869, 18.487], [6.285, 4.657, 23.722], [3.486, 1.152, 23.786], [7.35, 1.086, 19.163], [8.725, 8.154, 23.788], [1.04, 4.652, 23.745], [6.286, 8.162, 23.718], [9.055, 2.899, 21.974], [10.148, 1.256, 16.63], [9.198, 0.789, 18.307], [6.055, 10.099, 19.617], [4.919, 8.424, 20.09], [2.26, 4.137, 19.61], [7.981, 2.122, 15.434], [6.327, 9.913, 21.764], [2.337, 6.403, 23.369], [7.801, 5.727, 14.481], [1.671, 6.031, 19.756], [7.469, 7.992, 17.114], [10.173, 1.151, 22.268], [9.713, 4.727, 18.178], [7.578, 9.904, 23.353], [2.284, 8.136, 19.765], [1.082, 9.904, 21.788], [5.581, 0.845, 15.628], [5.736, 3.382, 13.969], [2.337, 2.902, 23.368], [8.492, 6.435, 18.037], [10.17, 4.651, 22.271], [7.492, 8.603, 19.147], [7.578, 6.404, 23.355], [2.337, 9.903, 23.369], [9.055, 9.902, 21.972], [9.987, 7.96, 20.236], [4.992, 1.265, 20.196], [6.33, 2.902, 21.766], [3.383, 2.533, 19.522], [2.835, 0.408, 15.888], [4.026, 2.218, 17.647], [7.578, 2.9, 23.355], [3.485, 8.153, 23.785], [4.916, 4.656, 22.249], [8.304, 6.869, 19.993], [4.869, 5.233, 17.714], [1.082, 2.897, 21.786], [3.801, 2.904, 21.97], [0.973, 8.029, 16.814], [6.958, 3.968, 15.471], [7.74, 4.87, 19.863], [4.916, 8.157, 22.247], [4.918, 1.155, 22.248], [3.648, 6.205, 19.047], [1.041, 8.155, 23.746], [8.724, 4.65, 23.786], [5.038, 4.023, 19.582], [10.171, 8.153, 22.271], [8.928, 4.33, 16.154], [2.369, 0.829, 19.445], [10.26, 5.083, 20.082], [1.042, 1.155, 23.746], [8.728, 1.15, 23.787], [0.811, 0.664, 14.068], [9.055, 6.403, 21.976], [3.484, 4.655, 23.784], [10.146, 0.728, 20.038], [3.886, 7.944, 18.711], [9.354, 7.638, 15.992], [7.28, 0.481, 15.474], [0.177, 9.491, 17.956], [4.121, 3.575, 13.369], [9.634, 6.512, 14.63], [3.169, 5.025, 16.692], [4.866, 9.968, 17.963], [1.89, 4.455, 15.666], [5.522, 5.496, 15.597], [7.808, 10.25, 13.998], [6.432, 3.83, 17.433], [5.652, 7.109, 17.785], [7.858, 10.067, 16.886], [6.245, 6.632, 14.424], [0.742, 6.268, 17.969], [4.273, 0.702, 16.813], [9.835, 2.777, 15.901], [0.002, 3.112, 14.291], [6.536, 8.08, 15.303], [2.845, 3.33, 14.547], [0.683, 3.687, 16.881], [3.594, 5.156, 12.77], [2.914, 8.209, 17.264]]}, "structure_after_r2SCAN": {"cell_angstrom": [10.5, 10.5, 29.0], "elements": "Si Si Si O O Si O Si O O O O O Si O Si O Si O O O Si O O Si O O O O O Si Si Si O Si Si O Si O O O O Si O Si O O O O O Si Si O O O Si Si O O O Si O O Si O O O O O O O O Hf O O O Hf O O O O O O O O O O O Hf Hf O O O O Hf O Hf Hf Hf Hf Hf O O O O Hf O Hf O Hf Hf O O O O Hf O O Hf O Hf Hf Hf O O Hf Hf O Hf Hf O O O O Hf O O O O O O O O O Ge O Ge O Ge Ti O O Ti O O O O O Ge O Ge Ge O O O O O O", "tags": "100000100111101010100010000011111100110000011010001111111110111101101000122212212212222111111221112121211212122211211122211221112212212111221221111111111111111111111111", "positions_angstrom": [[1.937, 10.224, 14.503], [4.351, 6.326, 8.795], [2.448, 8.462, 7.946], [2.838, 4.144, 6.106], [7.627, 9.33, 5.248], [5.653, 1.527, 7.695], [5.129, 0.775, 9.008], [7.677, 0.293, 5.942], [6.146, 0.677, 6.376], [0.719, 5.922, 14.973], [9.808, 7.729, 13.164], [4.11, 6.282, 10.399], [3.461, 7.786, 12.468], [7.079, 5.138, 6.048], [7.733, 8.549, 11.833], [1.261, 4.443, 6.356], [2.096, 3.809, 10.222], [0.442, 7.311, 6.296], [3.921, 9.725, 10.808], [1.574, 8.473, 6.562], [0.241, 3.421, 5.554], [9.214, 2.897, 5.871], [8.865, 5.843, 11.968], [8.537, 1.519, 5.212], [8.112, 7.9, 5.878], [5.745, 7.101, 8.636], [7.882, 7.853, 7.499], [10.353, 6.924, 7.747], [9.889, 4.241, 10.059], [9.309, 1.659, 12.355], [0.294, 7.374, 9.288], [8.245, 1.824, 11.168], [8.994, 7.513, 11.784], [1.095, 6.144, 9.95], [7.291, 6.694, 8.488], [4.309, 4.074, 6.784], [5.5, 9.5, 12.788], [7.029, 9.882, 12.472], [3.362, 9.729, 8.294], [4.557, 2.524, 7.097], [8.149, 4.062, 5.487], [8.451, 0.153, 7.36], [8.473, 1.536, 8.229], [9.674, 7.854, 10.342], [3.746, 0.157, 9.534], [7.405, 5.312, 7.64], [1.367, 8.552, 9.15], [3.285, 7.091, 7.86], [7.002, 2.208, 8.298], [9.685, 7.836, 5.444], [3.96, 9.322, 12.358], [8.532, 4.823, 10.727], [7.8, 6.031, 9.872], [1.35, 8.806, 14.933], [7.758, 3.423, 11.104], [0.215, 1.85, 13.107], [2.5, 2.458, 10.99], [8.939, 1.371, 9.763], [1.278, 2.184, 11.977], [4.376, 4.826, 8.219], [4.181, 6.416, 12.008], [5.706, 6.529, 12.633], [3.868, 2.585, 11.842], [0.887, 4.599, 9.552], [0.984, 4.418, 7.975], [2.667, 1.304, 9.869], [3.003, 10.206, 13.273], [9.368, 2.627, 7.469], [7.103, 0.708, 11.511], [7.318, 6.586, 5.314], [1.026, 5.926, 5.718], [5.529, 4.662, 5.859], [1.077, 9.857, 19.53], [3.677, 6.398, 21.781], [6.164, 1.151, 23.54], [3.677, 9.897, 21.783], [6.8, 3.168, 19.292], [6.206, 6.398, 21.583], [0.959, 6.394, 21.604], [8.819, 2.873, 18.292], [6.163, 4.649, 23.538], [3.364, 1.144, 23.601], [7.265, 1.089, 19.037], [8.604, 8.145, 23.604], [0.918, 4.644, 23.56], [6.164, 8.154, 23.533], [8.933, 2.891, 21.789], [10.061, 1.247, 16.482], [9.092, 0.798, 18.147], [5.94, 10.112, 19.424], [4.809, 8.433, 19.907], [2.152, 4.144, 19.442], [7.882, 2.125, 15.292], [6.206, 9.904, 21.579], [2.216, 6.395, 23.184], [7.705, 5.764, 14.376], [1.564, 6.034, 19.589], [7.382, 7.994, 16.967], [10.051, 1.142, 22.084], [9.635, 4.725, 17.992], [7.457, 9.896, 23.168], [2.168, 8.128, 19.593], [0.96, 9.896, 21.603], [5.463, 0.864, 15.43], [5.685, 3.374, 13.828], [2.215, 2.893, 23.183], [8.381, 6.403, 17.869], [10.048, 4.642, 22.086], [7.385, 8.595, 18.979], [7.456, 6.395, 23.17], [2.215, 9.895, 23.184], [8.933, 9.893, 21.787], [9.875, 7.954, 20.053], [4.87, 1.257, 20.011], [6.208, 2.894, 21.581], [3.276, 2.537, 19.33], [2.687, 0.416, 15.774], [3.919, 2.248, 17.449], [7.456, 2.892, 23.17], [3.364, 8.145, 23.6], [4.795, 4.647, 22.064], [8.189, 6.852, 19.815], [4.771, 5.233, 17.553], [0.961, 2.889, 21.602], [3.679, 2.896, 21.785], [0.888, 8.011, 16.662], [6.883, 3.98, 15.33], [7.602, 4.862, 19.73], [4.794, 8.149, 22.062], [4.796, 1.147, 22.064], [3.548, 6.193, 18.894], [0.92, 8.146, 23.561], [8.602, 4.642, 23.602], [4.923, 4.003, 19.403], [10.049, 8.145, 22.086], [8.864, 4.329, 15.965], [2.284, 0.817, 19.254], [10.14, 5.082, 19.897], [0.92, 1.146, 23.561], [8.606, 1.141, 23.602], [0.675, 0.576, 13.947], [8.934, 6.394, 21.792], [3.363, 4.646, 23.599], [10.054, 0.734, 19.863], [3.772, 7.922, 18.556], [9.28, 7.633, 15.868], [7.164, 0.492, 15.329], [0.097, 9.482, 17.783], [4.053, 3.562, 13.296], [9.546, 6.509, 14.502], [3.056, 5.042, 16.541], [4.796, 10.006, 17.758], [1.796, 4.438, 15.521], [5.413, 5.491, 15.448], [7.737, 10.24, 13.884], [6.348, 3.841, 17.273], [5.578, 7.088, 17.635], [7.736, 10.087, 16.748], [6.145, 6.651, 14.316], [0.661, 6.252, 17.794], [4.164, 0.724, 16.628], [9.763, 2.77, 15.762], [-0.014, 3.078, 14.169], [6.43, 8.106, 15.175], [2.773, 3.278, 14.45], [0.604, 3.672, 16.75], [3.513, 5.16, 12.747], [2.841, 8.21, 17.098]]}, "run_times": ["melt and quench of 2 cells with the learned potential PET-MAD, 64 runs (168 atoms): 2,478 to 6,967 s each on 4 vCPUs (AMD EPYC, Intel Xeon).", "r²SCAN relaxation, 127 runs (168 atoms): 91 to 1,007 s each on 16 vCPUs (AMD EPYC, Intel Xeon).", "HSE06 single point, 4 runs (168 atoms): 656 to 1,028 s each on 16 vCPUs (AMD EPYC, Intel Xeon)."]}